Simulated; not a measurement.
{"formula": "Zr3As2P", "space_group": "Immm", "property": "orbital make-up of the electronic states", "method": {"name": "r²SCAN, with Löwdin's projections of the states", "program": "our DFT code", "known_error": "In our tests on 61 crystals, our DFT code and VASP agreed within 0.05 eV on a centre and 1 point on a share nine times in ten, but another choice of orbitals often changes a share by 10 to 60% of itself, and typically moves a centre by 0.1 eV, or by 0.3 for an early metal's d and 0.7 for a metal's p."}, "notes": ["Our DFT code projects the states on free atoms' orbitals, made orthogonal by Löwdin's method, and our own script averages over energy, so counts and shares are approximate.", "A shell's centre is the mean energy of the middle 80% of its filled states, over all its element's atoms, and its marks are the means around their 10% and 90% points. Its count includes its share of the bonds, so a formally empty shell has one too.", "Energies are from the Fermi level, and states are counted down to −17 eV. A shell may have gaps between its marks, so its centre is a mean and needn't be a level. Weight in a distant band can pull a mark far out, and the centre too.", "Densities of states are of both spins, and are converged to about 5%, except beside narrow peaks and in dips. Those at the Fermi level are averaged over about 0.1 eV, so beside a steep edge they take in its tail.", "The rest of the states lies in shells that aren't named, such as most elements' outer s, or in no orbital, as between the atoms. Most metals' empty p shells aren't projected on, so their neighbours' counts and shares take in part of that weight."], "structure": {"cell": {"a": 3.813, "b": 5.386, "c": 11.547}, "sites": [["Zr", "2a", 0, 0, 0], ["Zr", "4i", 0, 0, 0.3485], ["As", "4j", 0.5, 0, 0.1712], ["P", "2d", 0.5, 0, 0.5]], "relaxed_in": "r²SCAN", "starting_structure": "a calculated one from the Alexandria database"}, "values": {"filled_shells": {"Zr 4d": {"electrons_per_atom": 3.1, "centre_eV": -3.37, "lower_mark_eV": null, "upper_mark_eV": -0.5}, "As 4s": {"electrons_per_atom": 1.5, "centre_eV": -11.85, "lower_mark_eV": -12.5, "upper_mark_eV": -10.6}, "As 4p": {"electrons_per_atom": 3.8, "centre_eV": -3.87, "lower_mark_eV": -5.5, "upper_mark_eV": -2.1}, "P 3p": {"electrons_per_atom": 3.8, "centre_eV": -4.35, "lower_mark_eV": -5.7, "upper_mark_eV": -2.8}}, "states_at_the_fermi_level_per_eV_per_atom": 0.47, "mean_states_per_eV_per_atom_in_ranges_from_the_fermi_level": {"−1.5 to 0 eV": 0.31, "−0.3 to 0 eV": 0.4, "0 to 0.3 eV": 0.49, "0 to 1.5 eV": 0.71}, "shares_at_the_fermi_level_percent": {"Zr 4d": 81, "As 4p": 10, "P 3p": 3, "As 4s": 1, "the rest": 6}, "states_at_the_fermi_level_per_eV_per_atom_of_its_element": {"Zr 4d": 0.76, "As 4s": 0.012, "As 4p": 0.14, "P 3p": 0.079}}, "ground_state": {"method": "r²SCAN", "program": "our DFT code", "energy_above_hull_meV_per_atom": 84, "magnetic_order": "none"}, "notes_on_the_results": {"notes": ["Part of Zr 4d lies far down, among the s bands, which pull its lower mark down to −8.3 eV, so that isn't given as a value.", "Within 1.5 eV of the Fermi level the density of states, per eV and atom and averaged over about 0.1 eV, is highest (1.09) at the upper end of that range. Within 1.5 eV of the Fermi level it is lowest (0.16) at the lower end of that range."]}, "run_times": {"this_property": ["Our DFT code, r²SCAN single point with density of states (6 atoms, 10×10×10 k-mesh, 18×18×18 k-mesh for the density of states): 26 s on 16 vCPUs (AMD EPYC)."]}}